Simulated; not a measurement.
{"material": "amorphous Ga₃₇In₃₂Sn₃₁ oxide", "nominal_atomic_percent": {"Ga": 13.94, "In": 12.05, "O": 62.34, "Sn": 11.68}, "how_its_cells_were_made": "The learned potential PET-MAD-S 1.6 cooled 6 melts of about 100 atoms (starting temperature 3600 to 4000 K) at 80 to 88 K/ps, with its pressure corrected to DFT's, to 45% of their starting temperature, and then to 300 K in a few ps. VASP, in r²SCAN+rVV10 without spin, then relaxed each glass's atoms and volume at 0 K. Springs kept the hot anions from pairing. So fast a quench leaves more disorder than a real glass has, and the composition may really crystallise or unmix.", "cells": 6, "density": {"method": "The volume that VASP's r²SCAN+rVV10 gave after the learned potential's quench.", "known_error": "It was 4% from the measured density (root mean square) in 45 oxide glasses and dense films.", "g_per_cm3": 6.23}, "thermal_conductivity": {"method": "Calculated by the harmonic theory of Allen and Feldman, in r²SCAN+rVV10 without spin, by our plane-wave PAW DFT code. That relaxed each cell's atoms again at its volume, to 0.003 eV/Å, and found its force constants by perturbation theory, at 500 eV and Γ. They were interpolated to 4×4×4 wavevectors, with the long-ranged forces of the Born charges. A mode's diffusivity sums its couplings to the others by the heat flux, and we gave that sum's delta function a Gaussian's standard deviation of 1 to 1.1 meV, which is four spacings of the lower half of the modes. The modes have Bose–Einstein statistics, and the structure is frozen at every temperature. Anharmonicity, the long free paths of sound waves, any electrons' heat and a film's interfaces are left out.", "known_error": "It usually reads low, and it failed its check on films. For about 55 bulk oxide glasses at room temperature, it gave a median 0.8 of the measured value, and 0.65 to 1.1 for eight in ten. About a quarter of those were measured as diffusivities, which we multiplied by our own heat capacities. For 19 oxide and nitride films the median was 0.8 too, but that range was 0.5 to 1.6, and it predicted the changes between one laboratory's films no better than assuming none. In–Zn and In–Ga–Zn oxides read 0.45 to 0.75, and no oxide of Hf or Zr could be checked. Other temperatures are nearly unchecked, and the cold values can be much lower still, as Si₃N₄'s was at 100 K.", "numerical_tests": "In tests on three to fourteen oxide cells each, other k-points, a higher cutoff or HSE06 moved the value at 300 K by under 2%. Twice the atoms moved Al₂O₃'s by 2%, and SiO₂'s by −1 ± 8%. VASP's force constants, with our own sum, agreed within 3% in two cells.", "cautions": ["Some of these results are doubtful; see the notes after them."], "at_300_k_w_per_m_k": 0.796, "its_standard_error_over_the_cells": 0.01, "by_cell_at_300_k_w_per_m_k": {"1": 0.821, "2": 0.813, "3": 0.782, "4": 0.743, "5": 0.784, "6": 0.83}, "thermal_diffusivity_at_300_k_mm2_per_s": 0.319, "by_temperature_w_per_m_k": {"100 K": 0.441, "150 K": 0.582, "200 K": 0.68, "250 K": 0.748, "300 K": 0.796, "400 K": 0.855, "500 K": 0.887, "600 K": 0.907}, "notes_on_the_results": {"cautions": ["In cell 6, the Bragg reflections are near or over our limit for a glass, so there may be some crystalline order."]}}, "minimum_thermal_conductivity": {"method": "Cahill and Pohl's formula, for comparison, with the speeds of sound from Voigt's averages of VASP's r²SCAN+rVV10 elastic constants. For those a learned potential proposed how the ions follow a strain.", "known_error": "For about 75 oxides and nitrides, the value at 300 K was a median 1.0 times the measured one, and 0.7 to 1.6 for eight in ten. Such cells' Young's moduli average about a fifth under the measured ones, so the speeds are probably a tenth low.", "longitudinal_and_transverse_speeds_km_per_s": [5.15, 2.66], "at_300_k_w_per_m_k": 0.95, "at_high_temperature_w_per_m_k": 1.1}, "thermodynamics": {"method": "Our harmonic sums over the same r²SCAN+rVV10 modes of our DFT code, at constant volume.", "known_error": "They weren't checked against measurements. They leave out anharmonicity, expansion, the glass transition and the configurational entropy.", "heat_capacity_j_per_g_k": {"100 K": 0.172, "150 K": 0.254, "200 K": 0.317, "250 K": 0.365, "300 K": 0.4, "400 K": 0.445, "500 K": 0.471, "600 K": 0.486}, "vibrational_entropy_at_300_k_j_per_k_and_mole_of_atoms": 20.4, "zero_point_energy_mev_per_atom": 67.1}, "vibrations": {"method": "Our sums over the same harmonic r²SCAN+rVV10 modes and Allen–Feldman diffusivities of our DFT code, with the cells pooled. A participation ratio is 1 where all atoms share a mode's energy equally.", "known_error": "They weren't checked against measurements. In four cells of various glasses, VASP's wavenumbers agreed within about 5 cm⁻¹ (root mean square). So small a cell describes the lowest band poorly, and overstates a localised mode's participation ratio.", "columns": ["per cent of the modes", "their mean diffusivity in mm²/s", "per cent of the conductivity at 300 K", "their mean participation ratio at Γ", "per cent of the infrared intensity at Γ, by the Born charges of every cell"], "by_wavenumber_per_cm": {"0 to 50": [1.6, 0.854, 5.7, 0.2, 0.2], "50 to 100": [7.8, 0.502, 15.9, 0.28, 1.2], "100 to 150": [10.7, 0.439, 18.9, 0.33, 2.2], "150 to 200": [10.0, 0.376, 14.6, 0.39, 4.3], "200 to 250": [9.0, 0.32, 10.9, 0.4, 6.0], "250 to 300": [8.1, 0.256, 7.4, 0.39, 6.9], "300 to 350": [6.6, 0.212, 4.7, 0.34, 7.4], "350 to 400": [5.5, 0.192, 3.3, 0.26, 8.9], "400 to 450": [5.3, 0.203, 3.2, 0.24, 9.7], "450 to 500": [5.7, 0.241, 3.8, 0.25, 15.4], "500 to 550": [6.0, 0.236, 3.5, 0.25, 10.8], "550 to 600": [5.5, 0.23, 2.9, 0.23, 9.1], "600 to 650": [5.5, 0.202, 2.3, 0.2, 6.8], "650 to 700": [4.7, 0.19, 1.6, 0.17, 5.2], "700 to 750": [4.2, 0.135, 0.9, 0.13, 3.1], "750 to 800": [2.9, 0.086, 0.4, 0.08, 2.4], "800 to 850": [0.9, 0.021, 0.0, 0.03, 0.6]}}, "dielectric_response": {"method": "Perturbation theory in r²SCAN+rVV10 by our DFT code, on a shifted 2×2×2 mesh, with the ions' part from the harmonic modes at Γ. One soft mode can dominate that part in a cell, so these are medians over every cell.", "known_error": "These weren't themselves checked against measurements. In 356 oxide cells both constants were a median 2% above those of a method in VASP, whose static constant erred by about 25% against measured oxides. That one was 1.6 to 1.8 times too high for five of nine films with much La or Zr, and only 0.4 to 0.6 of the four highest measured constants, those of Nb₂O₅, SrTa₂O₆, LaLuO₃ and a bismuth borate.", "electronic_dielectric_constant": 4.09, "static_dielectric_constant": 14.0, "mean_born_charges_e": {"Ga": 2.99, "In": 3.33, "O": -2.06, "Sn": 4.01}}, "run_times": ["r²SCAN+rVV10 relaxation, perturbation theory with a field and Allen–Feldman sums in our DFT code, 6 runs (98 to 101 atoms): 634 to 748 s each on 16 vCPUs (AMD EPYC)."]}